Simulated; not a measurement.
{"title": "Sb dissolved in Mo", "series": ["Guests in Mo, on the host's site", "Sb in elemental metals, on the host's site"], "method": "Plane-wave PAW DFT in our DFT code, in a neutral periodic cell of the ideal crystal, of fixed size, at 0 K, with no zero-point energy or spin–orbit coupling. The learned potential PET-OMat-S 1.0 proposed starting structures, and gives none of the values. r²SCAN relaxed them with quicker settings: a 2×2×2 k-mesh, a smearing of 0.2 eV, coarser grids, larger cores for a host's late metals, and plane waves that fade out around 390 eV. r²SCAN's energies are single points at those structures, on a 5×5×5 mesh (interpolated from a coarser one) with that cutoff at 450 eV and a search for lower electronic and magnetic states, and are extrapolated from a smearing of 0.1 eV to none. PBEsol, RPBE and optB86b-vdW gave single points on the coarse mesh, with spin only where r²SCAN has moments and with those structures stretched to each one's own lattice, and take r²SCAN's correction for the mesh.", "definitions": "A solution energy is that of putting one guest atom in the crystal, and is positive where that costs energy. The guest comes from rhombohedral Sb. A removed host atom joins the host. A relaxation volume is by how much the defect would swell a free crystal, from the cell's pressure. The strain energy is roughly what that swelling would take off the solution energy, and hasn't been taken off. A route's highest saddle includes the making of any vacancy, and so is its activation energy in equilibrium, along its easiest direction. Routes and sites that aren't listed aren't compared, and may be lower.", "known_errors": "These solution energies haven't been checked against measurements. In metals, solutes' activation energies by vacancies were on average 6% off the measured ones, and their differences 74%. That misses our mark for the differences. In tests, a final mesh 1.6 times as dense moved 9 solution energies by 0.03 eV on average (0.9% of their size, and 0.06 eV at most). Cells of twice the size moved 15 solution energies by 0.05 eV on average (1.4% of their size, and 0.19 eV at most). VASP in our DFT code's place moved 9 solution energies by 0.01 eV on average (0.3% of their size, and 0.03 eV at most).", "host": {"name": "Mo", "structure": "body-centred cubic", "space_group": "Im-3m (229)", "r²SCAN lattice constants, Å": [3.151, 3.151, 3.151], "r²SCAN bulk modulus, GPa": 273, "supercell": "108 sites, at least 13.37 Å from their images"}, "sites": {"on the Mo site": {"solution energy, eV": {"r²SCAN": 0.7, "PBEsol": 0.55, "RPBE": 0.81, "optB86b-vdW": 0.69}, "agreement": "r²SCAN, PBEsol, RPBE and optB86b-vdW put it from 0.55 to 0.81 eV, a spread of 37% of r²SCAN's value.", "in r²SCAN": {"guest's nearest atoms' distances, Å": {"Mo": [2.79, 2.79, 2.79, 2.79, 2.79, 2.79, 2.79, 2.79, 3.15, 3.15, 3.15, 3.15, 3.15, 3.15]}, "guest's Bader charge, e": -0.49, "guest's Bader volume, Å³": 19.1, "guest's moment, μB": 0.0, "relaxation volume, Å³": 3.6, "those distances in the perfect crystal, Å": {"Mo": [2.73, 2.73, 2.73, 2.73, 2.73, 2.73, 2.73, 2.73, 3.15, 3.15, 3.15, 3.15, 3.15, 3.15]}, "guest's distance from the site, Å": 0.0, "largest move of a host atom, Å": 0.07, "strain energy of the fixed cell, eV": 0.01, "atoms around the guest (x y z from it, Å)": "Mo 1.61 -1.61 1.61; Mo -1.61 -1.61 1.61; Mo 1.61 1.61 1.61; Mo -1.61 1.61 1.61; Mo 1.61 -1.61 -1.61; Mo -1.61 -1.61 -1.61; Mo 1.61 1.61 -1.61; Mo -1.61 1.61 -1.61; Mo 0.00 0.00 3.15; Mo 3.15 0.00 0.00; Mo 0.00 0.00 -3.15; Mo -3.15 0.00 0.00; Mo 0.00 -3.15 0.00; Mo 0.00 3.15 0.00"}}}, "compared": {"each route's highest saddle over the guest on its lowest site, eV": {"by vacancies": {"r²SCAN": 4.25, "PBEsol": 4.09, "RPBE": 3.81, "optB86b-vdW": 3.95}}}, "run_times": ["r²SCAN relaxation of the perfect supercell, in our DFT code (108 atoms): 127 s on 16 vCPUs (AMD EPYC).", "r²SCAN single points at the full cutoff, on the fine mesh with a search for lower electronic states, and on the coarse mesh, in our DFT code (108 atoms): 882 s on 16 vCPUs (AMD EPYC).", "single points in PBEsol, RPBE, optB86b-vdW, in our DFT code (108 atoms): 174 s on 8 vCPUs (AMD EPYC).", "relaxations of a reference crystal or molecule in each functional, in our DFT code, 4 runs (1 to 6 atoms): 5 to 57 s each on 8 vCPUs (AMD EPYC).", "a search for single sites' forms with the learned potential PET-OMat-S 1.0, which only proposes structures (108 atoms): 38 s on 4 vCPUs (Intel Xeon).", "r²SCAN relaxations of one site, in our DFT code (108 atoms): 130 s on 8 vCPUs (AMD EPYC 9755).", "r²SCAN single points at the full cutoff, on the fine mesh with a search for lower electronic states, and on the coarse mesh, in our DFT code (108 atoms): 40 s on one H100.", "single points in PBEsol, RPBE, optB86b-vdW, in our DFT code (108 atoms): 16 s on one H100."]}